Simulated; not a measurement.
{"formula": "Ni2GaGe3", "space_group": "C222_1", "property": "Bader charges", "method": {"name": "r²SCAN, with Bader's analysis of the density", "program": "our DFT code", "known_error": "In our tests on over 100 crystals, our DFT code's and VASP's mean charges of an element differed by 0.01 e in the median, and by about 0.3 e at most, in perchlorates, where our DFT code's match a calculation with all the electrons."}, "notes": ["A Bader charge is not an oxidation state: in a salt it's usually smaller, and in an alloy it also counts how the atoms share the space.", "Our own script averages the atoms' charges, and gives any maximum of the density on a bond between two like atoms of a non-metal or metalloid to those atoms.", "Electrons between the atoms, as in an electride, count as an atom's unless the density has a maximum there."], "values": {"mean_charges_e": {"Ni": -0.35, "Ga": 0.46, "Ge": 0.08}, "mean_basin_volumes_Å3": {"Ni": 12.4, "Ga": 13.8, "Ge": 16.1}}, "structure": {"cell": {"a": 5.682, "b": 10.786, "c": 5.677}, "sites": [["Ni", "4b", 0, 0.1337, 0.25], ["Ni", "4b", 0, 0.365, 0.25], ["Ga", "4a", 0.2531, 0, 0], ["Ge", "4a", 0.7543, 0, 0], ["Ge", "8c", 0.1559, 0.2534, 0.5934]], "relaxed_in": "r²SCAN", "starting_structure": "a calculated one from the Materials Project"}, "ground_state": {"method": "r²SCAN", "program": "our DFT code", "energy_above_hull_meV_per_atom": 52, "magnetic_order": "none"}, "run_times": {"this_property": ["Our DFT code, r²SCAN single point with Bader charges (12 atoms, 560 k-points): 26 s on 16 vCPUs (AMD EPYC)."]}}